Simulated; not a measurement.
{"formula": "Ba5Sb4", "space_group": "Cmce", "property": "Seebeck coefficient against doping and temperature", "of": {"carriers": "holes"}, "method": {"name": "Boltzmann equation at a constant relaxation time, on HSE06's bands with spin–orbit coupling, as our own script fitted them to its levels and r²SCAN's", "program": "The DFT code and BoltzTraP2 26.3.1", "known_error": "In our tests on 16 doped crystals with gaps under 1 eV in r²SCAN, it missed 66 measured coefficients by 20 μV/K in the median, and nine in ten by under 70. Our checks add no k-points between the lines that a note describes, so a value can occasionally be off by several times what they show, above all where many bands cross near an edge, as in a supercell."}, "notes": ["Each mass is that of one parabolic band with as many holes and the same conductivity or Seebeck coefficient. Those are of the holes alone, and count the undoped crystal's own among them. The Seebeck mass is null where no such band was found.", "The values without an axis are for grains of all orientations side by side.", "While one sign of carrier conducts, the coefficient depends on how the relaxation time changes with energy, and not on its length. The second set of values has scattering in proportion to the density of states, which in doped crystals missed measurements by more, nearly always falling short, and sometimes had the wrong sign.", "The highest power factor is sought among the dopings of 10¹⁷ to 10²¹ per cm³ that give the coefficient the carriers' own sign, and leave the Fermi level within 0.5 eV of the gap.", "Doping only moves the Fermi level in the static crystal's bands, which is crude at 10²¹ per cm³. Phonon drag and polarons are left out, and whether the crystal can be so doped or so heated isn't calculated."], "caution": "The crystal's structure or ground state is in some doubt; see the notes after the results.", "values": {"net_doping_per_cm3": [1e+18, 1e+19, 1e+20, 1e+21], "seebeck_coefficient_microvolt_per_K": {"300 K": [468, 275, 113, 1], "600 K": [513, 360, 171, 15], "900 K": [153, 316, 208, 38]}, "seebeck_coefficient_with_scattering_by_density_of_states_microvolt_per_K": {"300 K": [403, 212, 72, -45], "600 K": [492, 306, 128, -43], "900 K": [338, 327, 164, -22]}, "seebeck_coefficient_by_axis_microvolt_per_K": {"a": {"300 K": [425, 229, 55, 129], "600 K": [476, 315, 139, 167], "900 K": [268, 359, 245, 173]}, "b": {"300 K": [465, 272, 110, -6], "600 K": [500, 357, 168, 4], "900 K": [null, 292, 203, 27]}, "c": {"300 K": [475, 282, 118, -4], "600 K": [523, 365, 174, 7], "900 K": [191, 329, 208, 28]}}, "conductivity_over_relaxation_time_1e18_per_ohm_m_s": {"300 K": [0.043, 0.42, 3.7, 16], "600 K": [0.039, 0.35, 3.3, 15], "900 K": [0.2, 0.35, 2.6, 13]}, "conductivity_over_relaxation_time_by_axis_1e18_per_ohm_m_s": {"a": {"300 K": [0.0081, 0.076, 0.43, 1.9], "600 K": [0.0049, 0.043, 0.32, 2.5], "900 K": [0.02, 0.039, 0.28, 2.7]}, "b": {"300 K": [0.048, 0.47, 4.1, 16], "600 K": [0.043, 0.38, 3.5, 15], "900 K": [0.23, 0.39, 2.8, 13]}, "c": {"300 K": [0.073, 0.72, 6.8, 29], "600 K": [0.069, 0.63, 6.0, 26], "900 K": [0.34, 0.64, 4.8, 23]}}, "undoped_seebeck_coefficient_microvolt_per_K": {"600 K": 212, "900 K": 111}, "undoped_seebeck_coefficient_with_scattering_by_density_of_states_microvolt_per_K": {"600 K": 542, "900 K": 330}, "undoped_seebeck_coefficient_by_axis_microvolt_per_K": {"a": {"600 K": 255, "900 K": 238}, "b": {"600 K": null, "900 K": null}, "c": {"600 K": 263, "900 K": 153}}, "undoped_conductivity_over_relaxation_time_1e18_per_ohm_m_s": {"600 K": 0.013, "900 K": 0.19}, "undoped_conductivity_over_relaxation_time_by_axis_1e18_per_ohm_m_s": {"a": {"600 K": 0.0016, "900 K": 0.019}, "b": {"600 K": 0.016, "900 K": 0.22}, "c": {"600 K": 0.023, "900 K": 0.33}}, "undoped_carriers_of_each_sign_per_cm3": {"600 K": 2.6e+17, "900 K": 4.5e+18}, "fermi_level_below_the_valence_band_top_eV": {"300 K": [-0.07, -0.01, 0.08, 0.34], "600 K": [-0.21, -0.09, 0.05, 0.31], "900 K": [-0.25, -0.18, 0.0, 0.28]}, "conductivity_mass_in_electron_masses": {"300 K": [0.66, 0.67, 0.75, 1.8], "600 K": [0.79, 0.8, 0.86, 1.9], "900 K": [0.99, 1.0, 1.1, 2.2]}, "seebeck_mass_in_electron_masses": {"300 K": [0.82, 0.83, 0.9, null], "600 K": [0.82, 0.82, 0.8, 0.25], "900 K": [0.77, 0.77, 0.74, 0.42]}, "highest_power_factor_over_relaxation_time_1e10_W_per_m_K2_s": {"300 K": 4.9, "600 K": 9.5, "900 K": 12}, "doping_at_that_power_factor_per_cm3": {"300 K": 7e+19, "600 K": 1e+20, "900 K": 1e+20}, "seebeck_coefficient_at_that_power_factor_microvolt_per_K": {"300 K": 134, "600 K": 171, "900 K": 183}, "gap_of_these_bands_eV": 0.69}, "structure": {"cell": {"a": 17.788, "b": 9.055, "c": 9.102}, "sites": [["Ba", "4a", 0, 0, 0], ["Ba", "16g", 0.1462, 0.1697, 0.3342], ["Sb", "8d", 0.1987, 0, 0], ["Sb", "8f", 0, 0.1129, 0.6127]], "relaxed_in": "r²SCAN+rVV10", "starting_structure": "a measured one from the Crystallography Open Database"}, "ground_state": {"method": "r²SCAN+rVV10", "program": "dft", "energy_above_hull_meV_per_atom": 0, "magnetic_order": "none"}, "notes_on_the_results": {"notes": ["The bands are r²SCAN's, corrected by a fit to HSE06's own levels at 34 k-points. Near the edges the fit misses a point that is left out of it by about 4 meV, on average.", "The bands have a gap of 0.69 eV, against a gap of 0.46 eV in r²SCAN with spin–orbit coupling. HSE06 was made self-consistent on a thin k-mesh, which can widen a narrow gap by about 0.05 eV.", "Within 0.3 eV of their top, the valence bands have maxima at Γ (one valley).", "The sums count the calculated bands' states within 1.2 eV of the band edges, with BoltzTraP2's limit on the Fermi function's argument (fd._FD_XMAX) set to 60. For the second set, our script finds the mean squared velocity at each energy in bins of 0.005 meV, on up to eight randomly shifted k-meshes.", "BoltzTraP2 interpolated the bands from 695 k-points that symmetry leaves distinct, and misses further points near the edges by about 1 meV. The crystal's lattice planes lie up to 9.1 Å apart, so each k-point near a band edge was put on a line of 12 across the zone, at right angles to those planes. As a check, the sums were repeated with lines of half as many, and with a Fourier series that is smoother from one line to the next, each time with other random shifts. That changes the given tables of Seebeck coefficients and conductivities by 5% or less, with a coefficient's size taken as at least 86 μV/K and at most 500. Any that it changes by over 5%, or doesn't give, is null, as is an axis's coefficient wherever its conductivity is. So is any mass or power factor that rests on one, or itself changes by over 10%, or whose best doping isn't settled.", "The undoped crystal's own electrons and holes change the coefficient by 10 μV/K or more up to 10¹⁸ per cm³ at 600 K and up to 10¹⁹ at 900 K, and the second set's often at heavier doping and lower temperature too. Those values hang on the gap, and on giving electrons and holes the same relaxation time.", "The undoped values hang on the gap, and the coefficient above all on the assumption that electrons and holes have the same relaxation time. At 300 K so few carriers cross the gap that they aren't given.", "The remaining notes are on the crystal's structure and ground state.", "In r²SCAN+rVV10, a gap as narrow as this crystal's is often half the real one, or less."]}, "run_times": {"this_property": ["r²SCAN single point, 2 runs (18 atoms): 23 s (3×3×3 k-mesh) and 34 s (72 k-points) on 4 vCPUs (Intel Xeon).", "r²SCAN single point with band energies, 2 runs (18 atoms, 36 k-points): 17 s (bands at 52 k-points) and 17 s (bands at 46 k-points) on 16 vCPUs (AMD EPYC).", "r²SCAN single point with band energies, 2 runs (18 atoms, 36 k-points): 26 s (bands at 7 k-points) and 2.1 min (bands at 33 k-points) on 4 vCPUs (Intel Xeon).", "r²SCAN+SOC single point with band energies, 15 runs (18 atoms, 36 k-points): from 21 s (bands at 4 k-points) to 3.4 min (bands at 62 k-points) on 16 vCPUs, summing to 23 min.", "Gaussian-process model of a hybrid's correction to the bands, 3 runs: 3 to 4 s each on 4 vCPUs (Intel Xeon), summing to 10 s.", "HSE06+SOC single point with band energies, 5 runs (18 atoms, 6 k-points, bands at 6 k-points, light settings): 2.1 to 7.1 min each on 32 vCPUs, summing to 18 min.", "BoltzTraP2, band interpolation and Boltzmann transport, 3 runs (18 atoms, 16 bands): from 13 s to 17 s (both of those: 695 irreducible k-points) on 4 vCPUs (AMD EPYC), summing to 46 s.", "BoltzTraP2, band interpolation and search for valleys (18 atoms, 16 bands, 348 irreducible k-points): 3 s on 4 vCPUs (AMD EPYC).", "Together these used 16 vCPU-hours."]}}